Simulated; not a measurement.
{"formula": "PbEuTe2", "space_group": "P4/mmm", "property": "Bader charges", "method": {"name": "r²SCAN+rVV10, with Bader's analysis of the density", "program": "our DFT code", "known_error": "In our tests on over 100 crystals, our DFT code's and VASP's mean charges of an element differed by 0.01 e in the median, and by about 0.3 e at most, in perchlorates, where our DFT code's match a calculation with all the electrons."}, "notes": ["Sites are numbered by element in the order of the structure's list, and are given only where an element's atoms differ by 0.05 e or more.", "A Bader charge is not an oxidation state: in a salt it's usually smaller, and in an alloy it also counts how the atoms share the space.", "Our own script averages the atoms' charges, and gives any maximum of the density on a bond between two like atoms of a non-metal or metalloid to those atoms.", "The values leave out spin–orbit coupling.", "The remaining notes are on the crystal's structure and ground state.", "r²SCAN can make the volume of a compound of divalent Eu 5% too small.", "r²SCAN puts europium's filled 4f states too high, so the real gap may be much wider than r²SCAN's.", "With spin–orbit coupling a gap in r²SCAN+rVV10 is usually too narrow, so it needn't be nearer the real one than the gap without.", "r²SCAN+rVV10 can choose the wrong magnetic order, or give one to a crystal that really has none."], "structure": {"cell": {"a": 4.607, "c": 6.527}, "sites": [["Pb", "1a", 0, 0, 0], ["Eu", "1d", 0.5, 0.5, 0.5], ["Te", "1b", 0, 0, 0.5], ["Te", "1c", 0.5, 0.5, 0]], "relaxed_in": "r²SCAN+rVV10", "starting_structure": "a calculated one from the Materials Project"}, "values": {"mean_charges_e": {"Pb": 0.76, "Eu": 1.42, "Te": -1.09}, "charges_of_unlike_sites_e": {"Te1": -1.19, "Te2": -0.99}, "mean_basin_volumes_Å3": {"Pb": 27.8, "Eu": 22.1, "Te": 44.3}}, "ground_state": {"method": "r²SCAN+rVV10", "program": "our DFT code", "energy_above_hull_meV_per_atom": 5, "magnetic_order": "antiferromagnetic"}, "run_times": {"this_property": ["Our DFT code, r²SCAN+rVV10 single point with Bader charges (8 atoms, 768 k-points, spin-polarised): 86 s on 16 vCPUs (Intel Xeon)."]}}